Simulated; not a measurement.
{"formula": "EuVO4", "space_group": "I4_1/amd", "property": "relaxed structure and ground state", "method": {"name": "r²SCAN", "program": "dft", "in_general": "The crystal is relaxed with density functional theory in a plane-wave PAW code, using r²SCAN, a meta-GGA functional, with spin. DFT starts from a learned potential's guess (PET-MAD or PET-OMat) where that lies near the starting structure, and from the starting structure too where the guess goes far. A few collinear magnetic orders are tried wherever a moment survives, and the relaxation keeps the starting symmetry unless such an order lowers it. All this is at 0 K, for perfectly ordered crystals, without zero-point energy, spin–orbit coupling, a Hubbard U or long-range dispersion forces.", "caveats": ["r²SCAN puts Eu's filled 4f levels too high, which narrows the gap of a compound of divalent Eu or closes it, and its volume can be 5% too small. It also binds trivalent Eu too weakly, by about 0.6 eV for each Eu atom beyond its usual error, in our test against measurement."]}, "notes": ["r²SCAN puts Eu's filled 4f levels too high, which narrows the gap of a compound of divalent Eu or closes it, and its volume can be 5% too small. It also binds trivalent Eu too weakly, by about 0.6 eV for each Eu atom beyond its usual error, in our test against measurement."], "caution": "Some of these results are doubtful; see the notes after them.", "values": {"volume_Å3_per_atom": 13.92, "density_g_per_cm3": 5.31, "formation_energy_eV_per_atom": -2.981, "cohesive_energy_eV_per_atom": 6.02, "band_gap_eV": 0.5, "least_direct_gap_eV": 0.53, "magnetic_order": "ferromagnetic", "net_spin_moment_μB_per_formula_unit": 6.0, "largest_atomic_spin_moment_μB": 5.93}, "structure": {"origin_choice": 2, "cell": {"a": 7.247, "c": 6.36}, "sites": [["Eu", "4a", 0, 0.75, 0.125], ["V", "4b", 0, 0.25, 0.375], ["O", "16h", 0, 0.0685, 0.2036]], "relaxed_in": "r²SCAN", "starting_structure": "a calculated one from the Materials Project", "before_relaxation": {"space_group": "I4_1/amd", "origin_choice": 2, "cell": {"a": 7.295, "c": 6.402}, "sites": [["Eu", "4a", 0, 0.75, 0.125], ["V", "4b", 0, 0.25, 0.375], ["O", "16h", 0, 0.0685, 0.2043]]}}, "notes_on_the_results": {"notes": ["Relaxed EuVO₄: space group I4_1/amd, 12 atoms in the primitive cell, 13.92 Å³ per atom, 5.31 g/cm³", "Neighbours: Eu has 8 O (4 at 2.36 and 4 at 2.47 Å) [distorted EuO₈ triangular dodecahedron]. V has 4 O at 1.71 Å [VO₄ tetrahedron, angles 101 to 114°]. O has 1 V at 1.71 Å and 2 Eu at 2.36 and 2.47 Å. The shortest Eu–V distance is 3.18 Å, Eu–Eu 3.96 Å and V–V 3.96 Å.", "Formation energy: −2.981 eV per atom, from distorted bcc Eu (space group Cmme, antiferromagnetic in r²SCAN), bcc V (space group Im-3m) and O₂ molecules.", "A moment of about 6 μB marks Eu as trivalent, or nearly so. The real trivalent ion has no moment in its ground state, since its orbital moment, which is left out here, cancels its spin. r²SCAN also puts its one empty majority-spin 4f level at or just above the Fermi level, which closes any real gap or makes it far too narrow.", "Magnetism: undecided, since the lowest states are too close to rank with confidence. One has opposed spins and no net moment, and the results here are for another, which is ferromagnetic, with a net moment of 6.00 μB per formula unit (μ₀M = 0.837 T). The moments within atomic spheres, whose radii are about 0.4 of each atom's shortest bond and so grow with it, are Eu 5.93 μB.", "This is the lowest state found from 21 collinear starts. On one structure close to the final one, rougher runs with fewer k-points give the states these energies in meV per Eu, by the share of Eu–Eu pairs that are opposed: parallel, 0; all at 3.96 Å and none at 6.05 Å, +0.1; 3/4 at 3.96 Å and half at 6.05 Å, +0.1; half at 3.96 Å and none at 6.05 Å, +0.2. With each relaxed and with the full k-points, the best other state lies 0.1 meV per Eu higher. The gap depends on the order: in r²SCAN and on the same k-points, the other state, with opposed spins and no net moment, has a gap that is 0.17 eV wider. The list leaves out further states, from +0.3 up.", "The starting symmetry leaves electrons in a partly filled degenerate level, so strains that split it were tried too, and led to this state.", "Parallel spins gain 186 meV per Eu on leaving the crystal's symmetry, under which the electrons share a degenerate level's orbitals equally. That comes from filling some of those orbitals rather than others, together with the distortion, and mostly from the filling if the atoms hardly move.", "Spin–orbit coupling, which is left out here, splits an f shell's levels by itself, so the real crystal may have no such gain and no such distortion.", "That distortion strains the crystal by up to 0.5% and shifts atoms by up to 0.02 Å, which is averaged out in the structure above.", "Band gap (r²SCAN): 0.50 eV, indirect, from a point near k = (0, 0, 0.72) to a point near k = (0, 0, 0.44). At their nearest, the two edges' k-points lie 0.27 Å⁻¹ apart. Both edges belong to the majority spin. The least direct gap within one spin is 0.53 eV, at a point near k = (0, 0, 0.52). Here k is in the reciprocal axes of the conventional cell."], "on_the_method": {"caveats": ["A moment of about 6 μB marks Eu as trivalent, or nearly so. The real trivalent ion has no moment in its ground state, since its orbital moment, which is left out here, cancels its spin. r²SCAN also puts its one empty majority-spin 4f level at or just above the Fermi level, which closes any real gap or makes it far too narrow."]}}, "run_times": {"this_calculation": ["r²SCAN single point, 12 runs (spin-polarised): from 12 s (12 atoms, 5×5×5 k-mesh, light settings) to 3.0 min (24 atoms, 48 k-points, light settings) on 4 vCPUs, summing to 12 min.", "r²SCAN single point, 3 runs (spin-polarised): from 20 s (12 atoms, 8×8×8 k-mesh) to 96 s (24 atoms, 64 k-points, light settings) on 16 vCPUs, summing to 2.7 min.", "r²SCAN relaxation, 2 runs (12 atoms, spin-polarised): 37 s (6×6×6 k-mesh, 7 steps) and 70 s (5×5×5 k-mesh, 8 steps) on 16 vCPUs (AMD EPYC).", "r²SCAN single point, 5 runs (24 atoms, spin-polarised, light settings): from 7 s to 15 s (both of those: 32 k-points) on 16 vCPUs (Intel Xeon), summing to 60 s.", "r²SCAN single point, 8 runs (12 atoms, spin-polarised): from 15 s (4×4×4 k-mesh, light settings) to 56 s (6×6×6 k-mesh) on 4 vCPUs (Intel Xeon), summing to 3.3 min.", "r²SCAN relaxation, 2 runs (spin-polarised): 14 s (12 atoms, 5×5×5 k-mesh, 6 steps) and 15 s (24 atoms, 63 k-points, 5 steps) on 16 vCPUs.", "r²SCAN single point with band energies, 3 runs (12 atoms, 6×6×6 k-mesh, spin-polarised): from 18 s (bands at 10 k-points) to 25 s (bands at 13 k-points) on 16 vCPUs (Intel Xeon), summing to 62 s.", "Together these used 2.9 vCPU-hours."]}}